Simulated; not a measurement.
{"material": "amorphous Be₀.₈Ta₀.₂O₁.₃ on GaN", "family": "amorphous insulators on GaN and silicon carbide", "design": {"channel": "GaN", "host": "Be", "guest": "Ta", "share": 0.2, "nitrogen": 0}, "what": "band alignment of amorphous Be₀.₈Ta₀.₂O₁.₃ on GaN(0001)", "method": "The line-up is the mean of 10 stacks in r²SCAN, and the insulator's edges are the median of 6 vibrating cells in dielectric-dependent PBE0. All were quenched with the learned potential PET-MAD. The channel's edges are HSE06's, with spin–orbit coupling. The code is our DFT code, but for the channel's lattice and spin–orbit shift and the permittivity, which are VASP's. The interfaces are abrupt, with no interlayer. A stack has a gap if r²SCAN gives it over 0.3 eV at its one k-point. The others are averaged in, and the barriers are unsound if they are the majority. The optical permittivity is from r²SCAN in VASP.", "check_against_measurements": {"summary": "Barriers for holes were compared with 18 photoemission values from three groups, mostly of simple oxides on GaN. A change of insulator within one group's values was 0.63 eV off, against 1.03 eV for predicting no change, but among the metal oxides alone it was hardly better than predicting no change. Barriers for electrons failed the same check (1.6 eV off, no better than no change), and oxynitrides, the interface's own dipole and the other properties are unchecked.", "properties": {"barrier for holes": {"bar": "missed, with an error in a change of 0.63 eV, where 0.5 was allowed and predicting no change gives 1.03", "least_change_taken_as_resolved": "0.65 eV"}}, "failed": {"barrier for electrons": "an error in a change of 1.63 eV, against a bar of 0.50 and 1.60 for predicting no change"}}, "known_limit": "Against 12 measured cases on GaN and SiC, ten of this method's conduction edges were within about 0.8 eV, as often high as low. MgO's was about 3 eV too low, and that of an oxide of Al and Ti 1.5 eV too high. So a change in the barrier for electrons between insulators was no better than predicting none.", "caveats": ["By our own rule, a cell is partly crystallised if its cations' strongest Bragg peak is over half a perfect crystal's. Glassy ones have 0.15 to 0.4 of it, and some lie between.", "The hybrid's gaps of these glasses can miss those of real films by about 2 eV either way. Silica's is 9.9 eV against a measured 8.9 (Afanas'ev and Stesmans, 2000), and MgO's barriers on GaN are 2.3 eV for holes and 0.1 for electrons, against a measured 1.2 and 2.8 (Supardan and colleagues, 2019)."], "percent_of_stacks_with_a_gap": 100.0, "channel_gap_ev": 3.154, "values": {"electron_barrier_ev": 2.295, "hole_barrier_ev": 1.493, "insulator_gap_ev": 6.942, "density_g_cm3": 4.441, "optical_permittivity": 3.129}, "standard_errors_of_sampling": {"electron_barrier_ev": 0.156, "hole_barrier_ev": 0.145, "insulator_gap_ev": 0.13, "density_g_cm3": 0.047, "optical_permittivity": 0.039}, "partly_crystallised_but_counted_with_the_rest": {"stacks": "0 of 10", "cells_of_the_glass": "0 of 6"}, "definitions": "The barrier for holes is the channel's valence edge less the insulator's, and that for electrons is the insulator's conduction edge less the channel's. By our own rule, the glass's valence edge passes over one filled level for every 20 anions, which in oxides usually puts it 0.2 to 0.7 eV under the highest, and with nitrogen can put it further. Its conduction edge passes over up to as many empty levels that are spread over fewer than ten atoms.", "run_times": ["r²SCAN and HSE06 on the channel's crystal in our DFT code (4 atoms): 11 s on 16 vCPUs (Intel Xeon).", "melt, quench and vibrations of the glass with PET-MAD, 6 runs (138 atoms): 2,430 to 3,084 s each on 4 vCPUs (AMD EPYC).", "r²SCAN relaxation of the glass in our DFT code, 6 runs (138 atoms): 204 to 614 s each on 16 vCPUs (Intel Xeon).", "levels of the glass in our DFT code, once with HSE06 and twice with dielectric-dependent PBE0, 6 runs (138 atoms): 223 to 727 s each on 16 vCPUs (AMD EPYC, Intel Xeon).", "melt and quench of the insulator on the channel with PET-MAD, 10 runs (315 atoms): 1,153 to 2,003 s each on 16 vCPUs (AMD EPYC, Intel Xeon).", "r²SCAN relaxation of the stack in our DFT code, 10 runs (405 atoms): 455 to 844 s each on 16 vCPUs (Intel Xeon)."]}